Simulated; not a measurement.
{"series": "Core levels after a step on β-Si₃N₄(0001) with 6.0 NH₂ and 6.0 NH per nm²: Hf(NEtMe)₄ loses one NEtMe after another, the first as it arrives from the gas", "what_changes": "the number of ligands already lost", "about": "These values are gathered from the members' own records, and the series may have further members that aren't given here. A pair of members is compared in the methods that have both. The methods disagree on it if two put it in opposite orders, each by more than any stated margin, and it's otherwise too close to tell if one is within that margin. Signs are counted likewise. A percentage is null where the mean size is within the margin. Agreement between methods doesn't show that they're right.", "quantities": [{"quantity": "Hf 4f7/2 binding energy from the clean face's vacuum level, in eV", "methods_and_checks": ["Plane-wave PAW DFT in VASP 6.6.1, as the difference of total energies with and without a core hole, corrected on a surface for the hole's periodic images. Each functional takes the same structure, which r²SCAN+rVV10 in our DFT code relaxed, mostly from a learned potential's proposal. Each element's binding energies are tied to one measured line, so the functionals' agreement on their size shows little, and it's their changes between members that test them. The runs have a frozen core, and on our test molecules r²SCAN's 2p shifts of Al, Si, P and S were on average 6 to 7% larger than all-electron PySCF's, by up to 0.6 eV, and some metals' were off by as large a share or more. A small shift whose initial- and final-state parts nearly cancel can be off by a larger one. A member with unlike atoms of an element gives the sort that its note names. Unless the quantity names an element, that atom can be of another element from one member to the next, as the one that binds comes first. Outside metals each face has its own zero, its vacuum level, so a change of binding energy between faces includes that of their potentials, and spectra wouldn't show it as it stands. Members can differ in their site and coverage, and their own records have the known errors."], "members": [{"member": "0", "note": "4f7/2 of Hf in C9H24HfN3, bonded to 3 N, and to 2 N of the surface; its sort is unchecked against measurements", "r²SCAN": 19.25, "HSE06": 19.24, "PBEsol": 18.94}, {"member": "1", "note": "4f7/2 of Hf in C6H16HfN2, bonded to 2 N, and to 3 N of the surface; its sort is unchecked against measurements", "r²SCAN": 19.23, "HSE06": 19.19, "PBEsol": 18.93}], "agreement": {"margin": 0.1, "all methods": {"on_each_member's_sign": {"agree": 2, "disagree": 0}, "on_each_pair's_order": {"agree": 0, "disagree": 0, "too_close_to_tell": 1}}, "HSE06 against r²SCAN": {"on_each_member's_sign": {"agree": 2, "disagree": 0}, "on_each_pair's_order": {"agree": 0, "disagree": 0, "too_close_to_tell": 1}, "mean_difference": -0.025, "mean_absolute_difference_as_percent_of_the_mean_size": 0.1, "mean_absolute_difference_in_changes_between_members_as_percent_of_their_mean_size": null}, "PBEsol against r²SCAN": {"on_each_member's_sign": {"agree": 2, "disagree": 0}, "on_each_pair's_order": {"agree": 0, "disagree": 0, "too_close_to_tell": 1}, "mean_difference": -0.305, "mean_absolute_difference_as_percent_of_the_mean_size": 1.6, "mean_absolute_difference_in_changes_between_members_as_percent_of_their_mean_size": null}}}, {"quantity": "N 1s binding energy from the clean face's vacuum level, in eV", "methods_and_checks": ["Plane-wave PAW DFT in VASP 6.6.1, as the difference of total energies with and without a core hole, corrected on a surface for the hole's periodic images. Each functional takes the same structure, which r²SCAN+rVV10 in our DFT code relaxed, mostly from a learned potential's proposal. Each element's binding energies are tied to one measured line, so the functionals' agreement on their size shows little, and it's their changes between members that test them. The runs have a frozen core, and on our test molecules r²SCAN's 2p shifts of Al, Si, P and S were on average 6 to 7% larger than all-electron PySCF's, by up to 0.6 eV, and some metals' were off by as large a share or more. A small shift whose initial- and final-state parts nearly cancel can be off by a larger one. A member with unlike atoms of an element gives the sort that its note names. Unless the quantity names an element, that atom can be of another element from one member to the next, as the one that binds comes first. Outside metals each face has its own zero, its vacuum level, so a change of binding energy between faces includes that of their potentials, and spectra wouldn't show it as it stands. Members can differ in their site and coverage, and their own records have the known errors."], "members": [{"member": "0", "note": "1s of N in C9H24HfN3, bonded to 2 C and Hf; its sort is unchecked against measurements", "r²SCAN": 401.28, "HSE06": 401.32, "PBEsol": 401.46}, {"member": "1", "note": "1s of N in C6H16HfN2, bonded to 2 C and Hf; its sort is unchecked against measurements", "r²SCAN": 401.48, "HSE06": 401.49, "PBEsol": 401.65}], "agreement": {"margin": 0.1, "all methods": {"on_each_member's_sign": {"agree": 2, "disagree": 0}, "on_each_pair's_order": {"agree": 1, "disagree": 0}}, "HSE06 against r²SCAN": {"on_each_member's_sign": {"agree": 2, "disagree": 0}, "on_each_pair's_order": {"agree": 1, "disagree": 0}, "mean_difference": 0.025, "mean_absolute_difference_as_percent_of_the_mean_size": 0.0, "mean_absolute_difference_in_changes_between_members_as_percent_of_their_mean_size": 15.0}, "PBEsol against r²SCAN": {"on_each_member's_sign": {"agree": 2, "disagree": 0}, "on_each_pair's_order": {"agree": 1, "disagree": 0}, "mean_difference": 0.175, "mean_absolute_difference_as_percent_of_the_mean_size": 0.0, "mean_absolute_difference_in_changes_between_members_as_percent_of_their_mean_size": 5.0}}}, {"quantity": "C 1s binding energy from the clean face's vacuum level, in eV", "methods_and_checks": ["Plane-wave PAW DFT in VASP 6.6.1, as the difference of total energies with and without a core hole, corrected on a surface for the hole's periodic images. Each functional takes the same structure, which r²SCAN+rVV10 in our DFT code relaxed, mostly from a learned potential's proposal. Each element's binding energies are tied to one measured line, so the functionals' agreement on their size shows little, and it's their changes between members that test them. The runs have a frozen core, and on our test molecules r²SCAN's 2p shifts of Al, Si, P and S were on average 6 to 7% larger than all-electron PySCF's, by up to 0.6 eV, and some metals' were off by as large a share or more. A small shift whose initial- and final-state parts nearly cancel can be off by a larger one. A member with unlike atoms of an element gives the sort that its note names. Unless the quantity names an element, that atom can be of another element from one member to the next, as the one that binds comes first. Outside metals each face has its own zero, its vacuum level, so a change of binding energy between faces includes that of their potentials, and spectra wouldn't show it as it stands. Members can differ in their site and coverage, and their own records have the known errors."], "members": [{"member": "0", "note": "1s of C in C9H24HfN3, bonded to 2 H, N and C; its sort is unchecked against measurements", "r²SCAN": 289.44, "HSE06": 289.46, "PBEsol": 289.46}, {"member": "1", "note": "1s of C in C6H16HfN2, bonded to 2 H, N and C; its sort is unchecked against measurements", "r²SCAN": 289.4, "HSE06": 289.43, "PBEsol": 289.41}], "agreement": {"margin": 0.1, "all methods": {"on_each_member's_sign": {"agree": 2, "disagree": 0}, "on_each_pair's_order": {"agree": 0, "disagree": 0, "too_close_to_tell": 1}}, "HSE06 against r²SCAN": {"on_each_member's_sign": {"agree": 2, "disagree": 0}, "on_each_pair's_order": {"agree": 0, "disagree": 0, "too_close_to_tell": 1}, "mean_difference": 0.025, "mean_absolute_difference_as_percent_of_the_mean_size": 0.0, "mean_absolute_difference_in_changes_between_members_as_percent_of_their_mean_size": null}, "PBEsol against r²SCAN": {"on_each_member's_sign": {"agree": 2, "disagree": 0}, "on_each_pair's_order": {"agree": 0, "disagree": 0, "too_close_to_tell": 1}, "mean_difference": 0.015, "mean_absolute_difference_as_percent_of_the_mean_size": 0.0, "mean_absolute_difference_in_changes_between_members_as_percent_of_their_mean_size": null}}}, {"quantity": "shift from the substrate's own line, of a surface atom that the species has changed, in eV", "methods_and_checks": ["Plane-wave PAW DFT in VASP 6.6.1, as the difference of total energies with and without a core hole, corrected on a surface for the hole's periodic images. Each functional takes the same structure, which r²SCAN+rVV10 in our DFT code relaxed, mostly from a learned potential's proposal. Each element's binding energies are tied to one measured line, so the functionals' agreement on their size shows little, and it's their changes between members that test them. The runs have a frozen core, and on our test molecules r²SCAN's 2p shifts of Al, Si, P and S were on average 6 to 7% larger than all-electron PySCF's, by up to 0.6 eV, and some metals' were off by as large a share or more. A small shift whose initial- and final-state parts nearly cancel can be off by a larger one. A member with unlike atoms of an element gives the sort that its note names. Unless the quantity names an element, that atom can be of another element from one member to the next, as the one that binds comes first. Outside metals each face has its own zero, its vacuum level, so a change of binding energy between faces includes that of their potentials, and spectra wouldn't show it as it stands. Members can differ in their site and coverage, and their own records have the known errors."], "members": [{"member": "0", "note": "1s of surface N bonded to H and Si, and to Hf of the species; its sort is unchecked against measurements", "r²SCAN": -0.15, "HSE06": -0.12, "PBEsol": -0.14}, {"member": "1", "note": "1s of surface N bonded to H and Si, and to Hf of the species; its sort is unchecked against measurements", "r²SCAN": 0.12, "HSE06": 0.13, "PBEsol": 0.12}], "agreement": {"margin": 0.1, "all methods": {"on_each_member's_sign": {"agree": 2, "disagree": 0}, "on_each_pair's_order": {"agree": 1, "disagree": 0}}, "HSE06 against r²SCAN": {"on_each_member's_sign": {"agree": 2, "disagree": 0}, "on_each_pair's_order": {"agree": 1, "disagree": 0}, "mean_difference": 0.02, "mean_absolute_difference_as_percent_of_the_mean_size": 14.8, "mean_absolute_difference_in_changes_between_members_as_percent_of_their_mean_size": 7.4}, "PBEsol against r²SCAN": {"on_each_member's_sign": {"agree": 2, "disagree": 0}, "on_each_pair's_order": {"agree": 1, "disagree": 0}, "mean_difference": 0.005, "mean_absolute_difference_as_percent_of_the_mean_size": 3.7, "mean_absolute_difference_in_changes_between_members_as_percent_of_their_mean_size": 3.7}}}]}